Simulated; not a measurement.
{"material": "amorphous Al₅₂Si₃₄Mg₁₄ oxide", "family": "silicate glasses and oxynitrides", "design": {"base": "Al", "second": "Si", "second_percent": 34, "third": "Mg", "third_percent": 14, "fourth": null, "fourth_percent": 0, "nitrogen": 0}, "nominal_atomic_percent": {"Al": 20.0, "Mg": 5.38, "O": 61.54, "Si": 13.08}, "method": "One cell of this glass, which learned potentials quenched from the melt and DFT then relaxed. One cell's values scatter about the glass's. Springs kept the hot anions from pairing. So fast a quench leaves more disorder than a real glass has, and the composition may really crystallise or unmix. VASP then calculated the cells in r²SCAN+rVV10 at one k-point, without spin. A cell counts as relaxed if no force is over 0.15 eV/Å. A learned potential proposes how the ions follow a strain or a field, and directions in which it slides are pinned. That can leave one cell's modulus a fifth too high. The moduli are Voigt's averages, an upper bound. Neighbours are counted within 1.32 times the cation's usual distance to its three nearest anions, and their means are over the cations. The mean bond length averages each kind of bond's median. The formation energy is from the elements' crystals and molecules, whose runs had their own cutoff and k-meshes, with no correction. The electrons' responses are plain r²SCAN's. The spectrum is of independent electrons on a finer mesh, with the empty bands raised by HSE06's shift. Tauc's line is fitted where α is 30,000 to 200,000 per cm, and no gap is given where it ends well below the cells' lowest transitions. The index is at 633 nm, from ε∞ in a finite field, with that spectrum's dispersion.", "check_against_measurements": {"summary": "Against measurements on dense films and bulk glasses of oxides and oxynitrides, this method's mean error, and its root-mean-square error in a change, were: density 1% low and 5% (45 cases); Young's modulus 18% low and 21% (29 cases); index 1% high and 3% (34 cases); dielectric constant κ 3% low and 37% (76 cases); Tauc gap 13% low and 23% (31 cases, and 1 with no value). Over amorphous materials of all sorts, they were 1% high and 2% for 50 bond lengths, and 1% high and 13% for 53 coordination numbers. No formation energy or thermal conductivity was compared.", "properties": {"density": {"bar": "met", "least_change_taken_as_resolved": "12%"}, "Young's modulus": {"bar": "missed, with an error in a change of 21% (23% among films), against a bar of 11% and 64% for predicting no change", "least_change_taken_as_resolved": "26%"}, "refractive index": {"bar": "missed, with an error in a change of 4.1% among films, against a bar of 3.5% and 19% for predicting no change", "least_change_taken_as_resolved": "7%"}, "dielectric constant κ": {"bar": "missed, with an error in a change of 37% (45% among films), against a bar of 15% and 90% for predicting no change", "least_change_taken_as_resolved": "45%"}, "Tauc gap": {"bar": "missed, with an error in a change of 23%, against a bar of 9% and 39% for predicting no change", "least_change_taken_as_resolved": "26%"}, "mean bond length": {"bar": "missed, with an error in a change of 2.7% among films, against a bar of 2% and 22% for predicting no change", "least_change_taken_as_resolved": "4%"}, "mean coordination number": {"bar": "missed, with an error in a change of 13% (15% among films), against a bar of 10% and 69% for predicting no change", "least_change_taken_as_resolved": "17%"}}}, "atoms_in_the_cell": {"Al": 20, "Mg": 6, "O": 62, "Si": 13}, "density_g_per_cm3": 2.672, "youngs_modulus_gpa": 97.551, "mean_coordination": 4.282, "mean_bond_length_angstrom": 1.78, "formation_energy_ev_per_atom": -3.085, "static_dielectric_constant": 6.326, "refractive_index": 1.578, "tauc_gap_ev": 5.822, "bulk_modulus_gpa": 74.107, "shear_modulus_gpa": 38.088, "electronic_dielectric_constant": 2.457, "hse06_gap_between_levels_at_gamma_ev": 5.32, "failures": [], "structure_from_the_learned_potential": {"cubic_cell_side_angstrom": 10.843, "positions_angstrom": {"Al": [[1.211, 8.9, 4.117], [2.125, 1.898, 6.102], [1.698, 2.064, 0.705], [0.322, 10.507, 6.712], [6.704, 4.187, 0.052], [8.395, 6.37, 10.332], [3.814, 10.484, 4.452], [1.404, 4.643, 1.635], [5.283, 0.861, 8.023], [1.221, 5.846, 4.663], [8.526, 2.105, 4.298], [8.678, 1.895, 9.982], [9.418, 10.364, 0.085], [5.547, 1.774, 10.697], [10.157, 2.134, 1.949], [3.789, 8.729, 8.662], [4.61, 3.634, 6.959], [5.457, 6.221, 8.72], [5.204, 9.825, 1.514], [9.39, 7.056, 4.376]], "Mg": [[2.306, 5.124, 7.361], [2.641, 0.498, 9.149], [3.541, 7.005, 0.469], [0.873, 0.931, 3.881], [9.082, 10.242, 3.874], [6.409, 6.307, 5.47]], "O": [[3.727, 7.971, 7.139], [0.21, 10.12, 4.922], [5.505, 4.476, 5.667], [8.445, 0.15, 9.407], [7.84, 4.912, 1.129], [1.716, 5.949, 0.446], [5.788, 0.264, 0.557], [7.854, 0.525, 4.982], [9.739, 1.148, 3.425], [8.026, 9.107, 7.396], [4.399, 4.963, 8.093], [8.121, 7.563, 0.716], [8.749, 6.998, 8.708], [9.539, 1.255, 0.51], [1.352, 2.098, 9.758], [0.341, 2.894, 7.381], [2.928, 3.334, 6.68], [4.564, 3.613, 3.275], [1.729, 0.6, 7.249], [3.969, 10.561, 2.676], [10.62, 9.375, 10.201], [0.243, 9.013, 7.556], [3.674, 8.939, 0.944], [7.11, 2.585, 10.204], [4.484, 7.397, 9.612], [6.469, 6.889, 7.411], [5.347, 10.711, 5.185], [0.308, 4.971, 5.875], [2.79, 3.433, 1.273], [0.25, 3.462, 1.093], [9.331, 5.69, 3.313], [2.567, 6.315, 5.687], [8.421, 6.955, 5.869], [6.952, 0.595, 7.335], [0.943, 1.361, 2.074], [2.697, 0.895, 4.762], [2.23, 9.336, 9.29], [9.633, 0.423, 7.102], [5.267, 1.976, 6.605], [5.34, 3.295, 0.813], [6.917, 4.879, 3.645], [2.879, 8.889, 4.8], [1.072, 4.647, 9.05], [1.511, 9.546, 2.498], [0.983, 7.138, 9.11], [8.606, 8.332, 3.46], [10.01, 5.758, 10.618], [2.638, 0.47, 0.462], [8.708, 3.148, 2.752], [4.388, 5.602, 1.423], [6.597, 2.384, 4.489], [8.716, 9.914, 1.603], [9.107, 3.186, 5.555], [0.769, 2.476, 5.055], [6.735, 5.537, 9.805], [1.652, 5.164, 3.2], [6.351, 8.798, 2.219], [4.96, 7.297, 4.819], [4.434, 10.312, 8.445], [4.606, 1.908, 9.24], [9.66, 3.118, 9.344], [0.316, 7.401, 4.405]], "Si": [[10.638, 3.433, 5.933], [0.626, 5.904, 10.066], [4.216, 4.082, 1.748], [6.395, 1.002, 5.608], [8.267, 4.712, 2.668], [0.729, 8.747, 9.05], [0.365, 3.136, 8.969], [5.826, 3.814, 4.237], [2.723, 10.132, 1.596], [3.637, 7.572, 5.612], [8.006, 7.48, 7.403], [7.906, 8.541, 1.942], [8.348, 10.628, 7.768]]}}, "structure_relaxed_by_dft": {"cubic_cell_side_angstrom": 10.827, "positions_angstrom": {"Al": [[1.205, 8.883, 4.107], [2.113, 1.913, 6.091], [1.699, 2.067, 0.7], [0.328, 10.489, 6.694], [6.68, 4.181, 0.044], [8.384, 6.349, 10.329], [3.799, 10.466, 4.447], [1.4, 4.637, 1.646], [5.279, 0.864, 8.008], [1.212, 5.835, 4.67], [8.509, 2.089, 4.285], [8.655, 1.9, 9.96], [9.396, 10.352, 0.08], [5.532, 1.765, 10.684], [10.142, 2.119, 1.945], [3.787, 8.719, 8.654], [4.6, 3.635, 6.946], [5.45, 6.219, 8.71], [5.192, 9.812, 1.52], [9.385, 7.031, 4.37]], "Mg": [[2.344, 5.148, 7.384], [2.651, 0.512, 9.134], [3.548, 6.999, 0.481], [0.872, 0.937, 3.874], [9.071, 10.22, 3.855], [6.401, 6.309, 5.466]], "O": [[3.713, 7.951, 7.138], [0.212, 10.106, 4.91], [5.505, 4.477, 5.664], [8.428, 0.151, 9.39], [7.836, 4.896, 1.11], [1.728, 5.936, 0.458], [5.792, 0.262, 0.566], [7.84, 0.507, 4.962], [9.735, 1.14, 3.424], [8.017, 9.089, 7.389], [4.393, 4.959, 8.087], [8.087, 7.552, 0.713], [8.748, 6.971, 8.702], [9.503, 1.257, 0.51], [1.351, 2.102, 9.742], [0.341, 2.896, 7.364], [2.917, 3.351, 6.662], [4.551, 3.608, 3.279], [1.725, 0.611, 7.238], [3.954, 10.553, 2.672], [10.599, 9.369, 10.173], [0.252, 8.988, 7.526], [3.672, 8.931, 0.938], [7.083, 2.586, 10.164], [4.478, 7.389, 9.604], [6.46, 6.883, 7.403], [5.327, 10.682, 5.188], [0.257, 4.981, 5.856], [2.785, 3.434, 1.272], [0.252, 3.451, 1.107], [9.329, 5.675, 3.295], [2.558, 6.302, 5.687], [8.418, 6.936, 5.862], [6.945, 0.597, 7.316], [0.945, 1.329, 2.055], [2.685, 0.898, 4.758], [2.229, 9.34, 9.271], [9.629, 0.423, 7.089], [5.259, 1.983, 6.598], [5.335, 3.275, 0.823], [6.911, 4.867, 3.625], [2.869, 8.876, 4.794], [1.076, 4.647, 9.043], [1.507, 9.513, 2.486], [0.995, 7.133, 9.105], [8.596, 8.303, 3.457], [10.005, 5.761, 10.629], [2.65, 0.482, 0.448], [8.696, 3.131, 2.742], [4.413, 5.592, 1.414], [6.588, 2.375, 4.479], [8.717, 9.894, 1.609], [9.072, 3.168, 5.55], [0.759, 2.488, 5.038], [6.724, 5.534, 9.789], [1.663, 5.146, 3.213], [6.341, 8.798, 2.241], [4.948, 7.282, 4.806], [4.446, 10.291, 8.427], [4.581, 1.896, 9.231], [9.643, 3.124, 9.332], [0.317, 7.388, 4.398]], "Si": [[10.603, 3.434, 5.924], [0.633, 5.901, 10.064], [4.215, 4.074, 1.749], [6.383, 0.992, 5.593], [8.261, 4.697, 2.652], [0.733, 8.742, 9.03], [0.364, 3.139, 8.952], [5.821, 3.81, 4.234], [2.711, 10.125, 1.584], [3.626, 7.562, 5.605], [8.004, 7.46, 7.397], [7.891, 8.526, 1.946], [8.339, 10.613, 7.753]]}}, "run_times": ["melt and quench on the learned potential PET-MAD-S 1.6 (with VASP's single points, to correct its pressure), 6 runs (99 to 101 atoms): 5,189 to 6,535 s each on 4 vCPUs (AMD EPYC).", "r²SCAN+rVV10 relaxation in VASP, 6 runs (99 to 101 atoms): 257 to 438 s each on 16 vCPUs (AMD EPYC).", "r²SCAN response to a field in VASP, 4 runs (99 to 101 atoms): 826 to 1,181 s each on 16 vCPUs (AMD EPYC).", "r²SCAN+rVV10 force constants in VASP, 4 runs (99 to 101 atoms): 347 to 643 s each on 16 vCPUs (AMD EPYC, Intel Xeon).", "r²SCAN+rVV10 elastic constants in VASP, 6 runs (99 to 101 atoms): 704 to 1,426 s each on 16 vCPUs (AMD EPYC, Intel Xeon).", "HSE06 levels in VASP, 4 runs (99 to 101 atoms): 85 to 158 s each on 16 vCPUs (AMD EPYC, Intel Xeon).", "r²SCAN optical spectrum in VASP, 4 runs (99 to 101 atoms): 387 to 608 s each on 16 vCPUs (AMD EPYC, Intel Xeon)."]}